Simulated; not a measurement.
{"formula": "Bi2InGaO6", "space_group": "P2_1/c", "property": "orbital make-up of the electronic states", "method": {"name": "r²SCAN, with Löwdin's projections of the states", "program": "our DFT code", "known_error": "In our tests on 61 crystals, our DFT code and VASP agreed within 0.05 eV on a centre and 1 point on a share nine times in ten, but another choice of orbitals often changes a share by 10 to 60% of itself, and typically moves a centre by 0.1 eV, or by 0.3 for an early metal's d and 0.7 for a metal's p."}, "notes": ["Our DFT code projects the states on free atoms' orbitals, made orthogonal by Löwdin's method, and our own script averages over energy, so counts and shares are approximate.", "A shell's centre is the mean energy of the middle 80% of its filled states, over all its element's atoms, and its marks are the means around their 10% and 90% points. Its count includes its share of the bonds, so a formally empty shell has one too.", "What a shell has below the lowest energy that is counted, as in the 2s bands of N, O and F, is left out, so its count can be short.", "Energies are from the valence-band top, and states are counted down to −12 eV, or −17 for Bi 6s, In 5s and Ga 4s. A shell may have gaps between its marks, so its centre is a mean and needn't be a level. Weight in a distant band can pull a mark far out, and the centre too.", "The shares of the highest filled and the lowest empty state are means over any states that are degenerate with them. Those within 0.3 eV can differ, since a flatter band nearby can outweigh that state.", "The rest of the states lies in shells that aren't named, such as most elements' outer s, or in no orbital, as between the atoms.", "These states are calculated without spin–orbit coupling, which would split Bi 6p and In 5p.", "The remaining notes are on the crystal's structure and ground state.", "With spin–orbit coupling a gap in r²SCAN is usually too narrow, so it needn't be nearer the real one than the gap without."], "structure": {"cell": {"a": 5.47, "b": 5.849, "c": 9.618, "beta": 124.33}, "sites": [["Bi", "4e", 0.2329, 0.0464, 0.7425], ["In", "2a", 0, 0, 0], ["Ga", "2d", 0.5, 0, 0.5], ["O", "4e", 0.147, 0.1778, 0.4576], ["O", "4e", 0.2651, 0.7084, 0.4424], ["O", "4e", 0.3716, 0.0378, 0.2612]], "relaxed_in": "r²SCAN", "starting_structure": "a calculated one from the Alexandria database"}, "values": {"filled_shells": {"Bi 6s": {"electrons_per_atom": 1.8, "centre_eV": -8.23, "lower_mark_eV": -9.8, "upper_mark_eV": -0.4}, "Bi 6p": {"electrons_per_atom": 1.3, "centre_eV": -3.72, "lower_mark_eV": -5.2, "upper_mark_eV": -1.9}, "In 5s": {"electrons_per_atom": 0.6, "centre_eV": -5.66, "lower_mark_eV": -6.9, "upper_mark_eV": -3.2}, "In 5p": {"electrons_per_atom": 0.8, "centre_eV": -4.11, "lower_mark_eV": -8.0, "upper_mark_eV": -2.0}, "Ga 4s": {"electrons_per_atom": 0.5, "centre_eV": -6.18, "lower_mark_eV": -7.6, "upper_mark_eV": -4.2}, "Ga 4p": {"electrons_per_atom": 0.7, "centre_eV": -4.17, "lower_mark_eV": -6.7, "upper_mark_eV": -2.2}, "O 2p": {"electrons_per_atom": 5.0, "centre_eV": -2.67, "lower_mark_eV": -5.5, "upper_mark_eV": -0.8}}, "shares_within_0.3_eV_of_the_valence_band_top_percent": {"O 2p": 79, "Bi 6s": 17, "Bi 6p": 2, "the rest": 2}, "shares_within_0.3_eV_of_the_conduction_band_bottom_percent": {"Bi 6p": 48, "O 2p": 14, "In 5s": 10, "Ga 4s": 4, "In 5p": 3, "Ga 4p": 2, "Bi 6s": 2, "the rest": 16}, "shares_of_the_highest_filled_state_percent": {"O 2p": 80, "Bi 6s": 16, "Bi 6p": 1, "the rest": 2}, "shares_of_the_lowest_empty_state_percent": {"Bi 6p": 58, "O 2p": 13, "In 5s": 5, "In 5p": 3, "Ga 4p": 3, "Bi 6s": 2, "the rest": 16}}, "ground_state": {"method": "r²SCAN", "program": "our DFT code", "energy_above_hull_meV_per_atom": 68, "magnetic_order": "none"}, "notes_on_the_results": {"notes": ["The remaining notes are on the crystal's structure and ground state.", "Without spin–orbit coupling, a wide gap in r²SCAN of an oxide of Bi is typically within about 10% of the measured edge of absorption."]}, "run_times": {"this_property": ["Our DFT code, r²SCAN single point with density of states (20 atoms, 100 k-points, 700-point k-mesh for the density of states): 30 s on 16 vCPUs (AMD EPYC)."]}}